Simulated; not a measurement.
{"formula": "Ba2PdAu3Al4", "space_group": "P-4m2", "property": "optical response and colour of a metal", "method": {"name": "r²SCAN", "program": "dft", "known_error": "In our tests on 21 metals, its reflectance near 633 nm missed the measured one by 4 percentage points in the median, but by 19 to 28 in copper, TiN and AuAl₂, and in an earlier test by 38 in VN."}, "notes": ["The spectrum is that of independent particles, without local fields or spin–orbit coupling. The free electrons' damping isn't calculated, but taken as 0.1 eV. The transitions between bands are smeared by 0.1 eV, and their lifetimes, which would smooth peaks and dips, are left out.", "A reflectance is a flat surface's at normal incidence, and the colour is that of its mirror reflection in daylight. They and ε are means over polarisations. The film is free-standing and has that mean ε, and the sunlight is AM1.5G. The sphere is far smaller than the wavelength, and a value for a range is a mean over photon energy.", "r²SCAN puts the filled d bands of Au too high, so any transitions from them begin too low, in a true metal by some tenths of an eV.", "The lowest plasmon is taken as the first energy at which ε₁ rises through zero with an ε₂ under 2, or under 5 if that zero is sharp. The strongest peak of energy loss can lie far higher. Over 8 eV ε₁ often grazes zero, so the plasmon can be many eV wide, and another zero could have counted. Its energy hasn't been tested against measurement."], "structure": {"cell": {"a": 4.607, "c": 10.538}, "sites": [["Ba", "2g", 0, 0.5, 0.2467], ["Pd", "1a", 0, 0, 0], ["Au", "1b", 0.5, 0.5, 0], ["Au", "2g", 0, 0.5, 0.6267], ["Al", "1c", 0.5, 0.5, 0.5], ["Al", "1d", 0, 0, 0.5], ["Al", "2g", 0, 0.5, 0.8872]], "relaxed_in": "r²SCAN", "starting_structure": "a calculated one from the Alexandria database"}, "values": {"unscreened_plasma_energy_of_free_electrons_eV": 4.21, "least_unscreened_plasma_energy_over_polarisations_eV": 3.23, "polarisation_of_plasmon_and_onset": "across c", "lowest_plasmon_eV": 10.14, "interband_onset_eV": null, "reflectance_percent": {"450 nm": 58, "550 nm": 64, "633 nm": 67, "650 nm": 67}, "permittivity_at_633_nm": {"ε1": -10, "ε2": 15}, "interband_ε2": {"0.5 eV": 71, "0.75 eV": 54, "1 eV": 44, "1.25 eV": 28, "1.5 eV": 24, "2 eV": 14, "3 eV": 6.0, "5 eV": 5.8}, "plasmonic_quality_−ε1/ε2_at_633_nm": 0.7, "colour_CIELAB": {"L*": 84, "a*": -1, "b*": 5, "C*": 5}, "sunlight_absorbed_by_an_opaque_piece_percent": 33, "daylight_through_a_10_nm_film_percent": 30, "width_of_hyperbolic_range_eV": 0.0, "absorption_of_a_small_sphere_in_water_um2_per_um3": {"400 to 700 nm": 26, "700 to 1350 nm": 4.7}, "mean_interband_ε2_from_800_to_2500_nm": 43}, "ground_state": {"method": "r²SCAN", "program": "dft", "energy_above_hull_meV_per_atom": 77, "magnetic_order": "none"}, "notes_on_the_results": {"notes": ["The free electrons' plasma energy is 4.21 eV (4.6 across c and 3.2 along c). The plasmon is given for light polarised across c, where the crystal conducts best. That polarisation's ε₁ first rises through zero at 4.44 eV, but with an ε₂ of 4.7 that is too damped to count as a plasmon. With such a loss a zero counts only if its width is under a fifth of its energy, and this one's width is 3.61 eV. The lowest zero that is sharp, or has little loss, is the plasmon at 10.14 eV.", "Up to 8 eV, the mean ε₂ of the transitions between bands has a local peak of 6.0 at 4.8 eV. For light polarised across c, the ε₂ of the transitions between bands is already over 1 at 0.3 eV, the lowest energy that is looked at, so no onset is given. A clear window, in which it stays under 1 just above the plasmon, is looked for only where the plasmon lies under 5 eV.", "At 633 nm, by axis, ε is −8.1 + 17i across c and −15 + 11i along c. Depending on the polarisation, it reflects 62% across c and 75% along c, a contrast of 13 points.", "The absorption of a small sphere of it in water has no strong, clear peak between 0.5 and 5 eV, but rises to 71 μm² per μm³ by 5 eV. The sphere's plasmon needs ε₁ near −3.5 and a small ε₂.", "From 3.20 eV to 4.44 eV, ε₁ is negative for one polarisation and positive for another, and that is the widest of several such stretches. But to count as hyperbolic it has to be larger in size than ε₂ in both, and no such range is 0.05 eV wide. Within that stretch it comes nearest at 3.74 eV, where ε is −1.6 + 4.6i across c and 1.8 + 5.2i along c."]}, "run_times": {"this_property": ["r²SCAN single point with independent-particle optics (10 atoms, 256 k-points, 128-point k-mesh for the optics, 136 bands, k·p interpolation between the k-points): 2.3 min on 4 vCPUs (AMD EPYC)."]}}